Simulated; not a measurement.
{"formula": "Tc", "space_group": "P6_3/mmc", "property": "the elastic constants, and the bulk, shear and Young's moduli", "method": {"name": "small strains, starting from the crystal as relaxed in vdW-DF-cx", "program": "VASP 6.6.1", "run_in": "vdW-DF-cx", "as_run": ["VASP strained the relaxed crystal, in vdW-DF-cx."], "in_general": "The cell is strained slightly along each independent direction, its atoms are relaxed, and the elastic constants are read from the stresses, in the ground state's own method and magnetic order. The moduli are Hill's means for a dense polycrystal at 0 K. They say how a perfect crystal gives at first, and nothing of when it yields or breaks. Our DFT code, VASP or ABINIT gives the forces and stresses, and our own scripts fit the constants to them. Outside our DFT code they also relax the atoms, and they correct VASP's stress for its cutoff."}, "notes": ["VASP strained the relaxed crystal, in vdW-DF-cx."], "values": {"bulk_modulus_in_GPa": 323, "shear_modulus_in_GPa": 149, "Young's_modulus_in_GPa": 387}, "structure": {"cell": {"a": 2.729, "c": 4.366}, "sites": [["Tc", "2c", "1/3", "2/3", 0.25]], "relaxed_in": "vdW-DF-cx", "starting_structure": "a measured one from the Crystallography Open Database"}, "notes_on_the_results": {"notes": ["Elastic constants in GPa (atoms relaxed under strains of about 2%, x along a and y in the plane of a and b): C₁₁ = 526, C₁₂ = 246, C₁₃ = 194, C₃₃ = 590, C₄₄ = 138.", "A polycrystal, by Hill's mean: bulk modulus 323 GPa, shear modulus 149 GPa, Young's modulus 387 GPa, Poisson's ratio 0.30."]}, "run_times": {"this_calculation": ["The learned potential PET-OMat, finite-difference Hessian to precondition DFT's relaxation, 4 runs (2 atoms): 1 to 9 s each on 4 vCPUs (AMD EPYC), summing to 19 s.", "VASP, vdW-DF-cx relaxation in a fixed cell for the elastic constants, 4 runs (2 atoms, 17,100 k-points): from 64 s (1 step) to 24 min (8 steps) on 16 vCPUs, summing to 49 min.", "Together these used 13 vCPU-hours."]}}